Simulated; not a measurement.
{"formula": "FrMg4Sb3", "space_group": "P4/mmm", "property": "Mössbauer parameters", "of": {"nucleus": "121Sb"}, "method": {"name": "r²SCAN+rVV10", "program": "dft", "known_error": "In our tests its isomer shifts missed 16 measured ones by 0.5 mm/s on average, and its quadrupole couplings missed 83 measured ones of various elements, three of them Sb's, by 10% in the median."}, "notes": ["The parameters are for atoms at rest. Velocities are for the γ ray of 37.13 keV. The coupling is eQVzz, for the ground level's tabulated quadrupole moment Q of −543 mb (Stone, IAEA, INDC(NDS)-0833, 2021). A site's number counts its element's sites in the structure's order.", "The isomer shift is against InSb, from the density at the nucleus by a straight line that is fitted to the measured shifts of 16 sites. In our tests that line put InSb itself at +0.47 mm/s, and not at zero. How well it ranks similar crystals hasn't been tested.", "Spin–orbit coupling is left out, which can move the gradients at and beside Sb. In our tests it moved some heavy elements' by next to nothing, and Bi's in Bi₂Se₃ by over half.", "The remaining notes are on the crystal's structure and ground state.", "Nearly all the compounds of Fr from which the hull is built are copies of like elements' compounds, so a missing competing phase is likelier than usual.", "The gap in r²SCAN+rVV10 is typically 20 to 30% too narrow, by our tests.", "With spin–orbit coupling a gap in r²SCAN+rVV10 is usually too narrow, so it needn't be nearer the real one than the gap without."], "values": {"sites": {"Sb1": {"isomer_shift_mm_per_s": 1.53, "quadrupole_coupling_mm_per_s": -0.15, "Vzz_1e21_V_per_m2": 0.33, "asymmetry": 0, "Vzz_axis": "along c"}, "Sb2": {"isomer_shift_mm_per_s": 0.69, "quadrupole_coupling_mm_per_s": 0.22, "Vzz_1e21_V_per_m2": -0.5, "asymmetry": 0, "Vzz_axis": "along c"}}, "mean_isomer_shift_mm_per_s": 0.97}, "structure": {"cell": {"a": 4.725, "c": 11.499}, "sites": [["Fr", "1a", 0, 0, 0], ["Mg", "4i", 0, 0.5, 0.3421], ["Sb", "1b", 0, 0, 0.5], ["Sb", "2h", 0.5, 0.5, 0.2094]], "relaxed_in": "r²SCAN+rVV10", "starting_structure": "a guess, made by putting other elements into another crystal's structure, with its cell estimated from like compounds, by learned potentials and a fit to DFT's volumes"}, "ground_state": {"method": "r²SCAN+rVV10", "program": "dft", "energy_above_hull_meV_per_atom": 0, "magnetic_order": "none"}, "notes_on_the_results": {"notes": ["By Löwdin's projections, Sb1's valence shell holds 1.80 s and 5.03 p electrons, of which the p orbital along the axis of Vzz holds 1.68 electrons, and the two across it 1.68 each on average; Sb2's valence shell holds 1.81 s and 4.79 p electrons, of which the p orbital along the axis of Vzz holds 1.62 electrons, and the two across it 1.59 each on average. These counts move charge from anions to cations, so they compare only between sites with like neighbours, and to about 0.03 electron. In our tests an imbalance of under 0.2 electron followed the gradient poorly. In a few test crystals an s electron was worth about −19 mm/s of shift, and a p electron +1."]}, "run_times": {"this_property": ["r²SCAN+rVV10 single point with electric field gradients (8 atoms, 144 k-points): 34 s on 4 vCPUs (Intel Xeon).", "r²SCAN+rVV10 single point (8 atoms, 144 k-points): 24 s on 4 vCPUs (Intel Xeon).", "Together these used 3.9 vCPU-minutes."]}}